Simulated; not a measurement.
{"formula": "Co2Rh3Pt3", "space_group": "Pmmm", "property": "relaxed structure and formation energy", "method": {"name": "r²SCAN", "program": "dft", "known_error": "On magnetic metals in our tests, it missed measured formation enthalpies by 0.08 eV per atom and volumes by 2% on average. Its competing phases and elements may have used any of our builds. Put on one zero, their energies agreed within 0.13 meV per atom in nine of ten, but about one magnetic run in fifty ended in another state."}, "notes": ["A learned potential took the relaxation's first steps, and DFT finished it. No distortion of lower symmetry was looked for, except any that an order of spins or orbitals brings, so the crystal may be unstable against one.", "The values with spin–orbit coupling rest on a further run, with no atom moved and the spins started along c. All the others leave it out.", "The hull is built from a list of measured and predicted phases of these elements, in the same method. Most of those were relaxed by a learned potential and then loosely by DFT, which in a few left the potential's cell as it was.", "In our tests the cohesive energies of 22 transition metals missed by 0.4 eV per atom on average, and a compound carries its elements' errors in proportion.", "The states at the Fermi level are averaged over about 0.1 eV.", "A label such as Rh1 counts that element's sites, in the structure's order.", "The formation energy is relative to ferromagnetic fcc Co (lower in r²SCAN than its usual form), fcc Rh and fcc Pt.", "Our list of phases has no other structure of this formula, so none was compared.", "r²SCAN puts the magnetic metals Cr, Fe and Co too low in energy beside many of their compounds, so one that has been made can seem unstable, most of all where that element is among its competing phases. In our tests, the formation energies of CoSb, Co₂P, Zr₂Co, HfCo₂, FeGe, FeSi and Cr₃Si lay about 0.1 to 0.2 eV per atom above measured ones, but those of Pt's alloys with Cr or Fe (CrPt₃, FePt, FePt₃ and Fe₃Pt) lay about as far below.", "r²SCAN can give a metal moments that are too large, or that the real one lacks, and can choose the wrong order."], "structure": {"cell": {"a": 3.84, "b": 3.852, "c": 7.503}, "sites": [["Co", "2q", 0, 0, 0.2453], ["Rh", "1b", 0.5, 0, 0], ["Rh", "1d", 0.5, 0, 0.5], ["Rh", "1e", 0, 0.5, 0], ["Pt", "1g", 0, 0.5, 0.5], ["Pt", "2t", 0.5, 0.5, 0.2478]], "relaxed_in": "r²SCAN", "before_relaxation": {"source": "a calculated one from the Alexandria database", "space_group": "Pmmm", "cell": {"a": 3.832, "b": 3.84, "c": 7.654}, "sites": [["Co", "2q", 0, 0, 0.2474], ["Rh", "1b", 0.5, 0, 0], ["Rh", "1d", 0.5, 0, 0.5], ["Rh", "1e", 0, 0.5, 0], ["Pt", "1g", 0, 0.5, 0.5], ["Pt", "2t", 0.5, 0.5, 0.2471]]}}, "values": {"formation_energy_eV_per_atom": -0.081, "energy_above_hull_meV_per_atom": 11, "cohesive_energy_eV_per_atom": 5.43, "band_gap_eV": 0.0, "states_at_fermi_level_per_eV_per_atom": 0.85, "unenhanced_sommerfeld_coefficient_mJ_per_K2_per_mol_of_atoms": 2.0, "density_g_per_cm3": 15.14, "volume_Å3_per_atom": 13.88, "magnetic_order": "ferromagnetic", "kind_of_order_is_decided_in_this_method": true, "net_moment_μB_per_formula_unit": 6.62, "formation_energy_with_spin_orbit_eV_per_atom": -0.078, "band_gap_with_spin_orbit_eV": 0.0, "states_at_fermi_level_with_spin_orbit_per_eV_per_atom": 0.81, "dimensions_of_bonding": 3, "is_polar": false, "nearest_neighbours_Å": {"Co–Rh": 2.66, "Rh–Pt": 2.67, "Pt–Pt": 2.7}, "neighbours": {"Co": "6 Rh (4 at 2.66 and 2 at 2.71 Å) and 6 Pt (2 at 2.71 and 4 at 2.72 Å) [cuboctahedron]", "Rh1": "4 Co at 2.66 Å, 4 Pt at 2.68 Å and 4 Rh at 2.72 Å [cuboctahedron]", "Rh2": "8 Pt (4 at 2.70 and 4 at 2.72 Å) and 4 Co at 2.71 Å [cuboctahedron]", "Rh3": "4 Co at 2.66 Å, 4 Pt at 2.67 Å and 4 Rh at 2.72 Å [cuboctahedron]", "Pt1": "4 Pt at 2.70 Å, 4 Co at 2.71 Å and 4 Rh at 2.72 Å [cuboctahedron]", "Pt2": "6 Rh (2 at 2.67, 2 at 2.68 and 2 at 2.70 Å), 2 Pt at 2.70 Å and 4 Co at 2.72 Å [cuboctahedron]"}, "shortest_distances_of_other_pairs_Å": {"Co–Co": 3.68}, "lowest_mixture_of_other_formulas": [{"formula": "CoPt2", "space_group": "I4/mmm", "share_of_atoms": 0.525, "formation_energy_eV_per_atom": -0.152, "structure_is_from": "Alexandria"}, {"formula": "Rh", "share_of_atoms": 0.375}, {"formula": "Co3Pt", "space_group": "P6_3/mmc", "share_of_atoms": 0.1, "formation_energy_eV_per_atom": -0.117, "structure_is_from": "the Materials Project"}], "energy_above_that_mixture_meV_per_atom": 11}, "run_times": {"relaxation_and_ground_state": ["The learned potential PET-OMat, first guess at the structure, which DFT may not use (8 atoms): 8 s on 4 vCPUs (AMD EPYC).", "r²SCAN single point, 9 runs (8 atoms): from 10 s (72 k-points, spin-polarised) to 42 s (392 k-points, spin-polarised, light settings) on 4 vCPUs (AMD EPYC), summing to 3.9 min.", "r²SCAN single point, 17 runs (spin-polarised): from 13 s (16 atoms, 196 k-points, light settings) to 35 s (16 atoms, 400 k-points) on 16 vCPUs (AMD EPYC), summing to 5.6 min.", "r²SCAN relaxation, 5 runs (spin-polarised): from 16 s (8 atoms, 392 k-points, 5 steps) to 37 s (16 atoms, 200 k-points, 5 steps) on 16 vCPUs (AMD EPYC), summing to 2.4 min.", "r²SCAN single point with band energies (8 atoms, 800 k-points, bands at 304 k-points, spin-polarised): 26 s on 16 vCPUs (AMD EPYC).", "r²SCAN single point with density of states (8 atoms, 160 k-points, 1,280-point k-mesh for the density of states, spin-polarised): 16 s on 16 vCPUs (AMD EPYC).", "r²SCAN+SOC single point with density of states (8 atoms, 160 k-points, 1,280-point k-mesh for the density of states): 42 s on 16 vCPUs (AMD EPYC).", "Together these used 2.8 vCPU-hours."]}}